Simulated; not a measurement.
{"formula": "TmPO4", "space_group": "I4_1/amd", "property": "the elastic constants, and the bulk, shear and Young's moduli, in a hybrid", "method": {"name": "small strains in a hybrid, starting from the crystal as relaxed in HSEsol", "program": "dft", "run_in": "HSEsol", "as_run": ["The DFT code strained the relaxed crystal in HSEsol. Its stresses are corrected for a coarse k-mesh by runs of r²SCAN."], "in_general": "The crystal is strained slightly along each independent direction, in the hybrid that relaxed it and its own magnetic order. Each cell's atoms are relaxed on a coarse k-mesh, and r²SCAN's change of stress on a fine one corrects for that, except in a magnetic or correlated insulator, or where a strain nearly closes r²SCAN's gap. The moduli are Hill's means at 0 K. The DFT code relaxes the crystal and each strained cell's atoms, and gives the stresses. Our own scripts combine them and fit the constants.", "caveats": ["Our PAW files hold the 4f electrons of Tm in the core, as those of a trivalent ion, so its 4f moments and levels are left out unless a method treats that shell by name."]}, "notes": ["The DFT code strained the relaxed crystal in HSEsol. Its stresses are corrected for a coarse k-mesh by runs of r²SCAN."], "caution": "Some of these results are doubtful; see the notes after them.", "structure": {"origin_choice": 2, "cell": {"a": 6.76, "c": 5.902}, "sites": [["Tm", "4a", 0, 0.75, 0.125], ["P", "4b", 0, 0.25, 0.375], ["O", "16h", 0, 0.0734, 0.2123]], "relaxed_in": "HSEsol", "starting_structure": "a measured one from the Crystallography Open Database"}, "values": {"bulk_modulus_in_GPa": 169, "shear_modulus_in_GPa": 77, "Young's_modulus_in_GPa": 201}, "notes_on_the_results": {"notes": ["Elastic constants in GPa (atoms relaxed under strains of about 1%, x along a and y in the plane of a and b): C₁₁ = 318, C₁₂ = 36.0, C₁₃ = 110, C₃₃ = 417, C₄₄ = 88.7, C₆₆ = 23.0.", "A polycrystal, by Hill's mean: bulk modulus 169 GPa, shear modulus 77.3 GPa, Young's modulus 201 GPa, Poisson's ratio 0.30. The crystal is so anisotropic that the mean is only a rough guide, since Reuss's and Voigt's bounds put the shear modulus between 61.3 and 93.2 GPa.", "Held at the hybrid's lattice and not its own, and with its atoms relaxed, r²SCAN gives a bulk modulus of 182 GPa and a shear modulus of 78.6 GPa."]}, "run_times": {"this_calculation": ["r²SCAN relaxation in a fixed cell for the elastic constants, 3 runs (12 atoms, 5×5×5 k-mesh, 4 steps): 9 to 11 s each on 4 vCPUs (AMD EPYC), summing to 31 s.", "r²SCAN relaxation in a fixed cell for the elastic constants, 2 runs (12 atoms, 5×5×5 k-mesh, 5 steps): 8 to 10 s each on 16 vCPUs.", "HSEsol relaxation in a fixed cell for the elastic constants, 4 runs (12 atoms, 3×3×3 k-mesh): from 44 s to 2.4 min (both of those: 3 steps) on 16 vCPUs, summing to 5.1 min.", "r²SCAN single point for the elastic constants, 8 runs (12 atoms): from 4 s (3×3×3 k-mesh) to 7 s (5×5×5 k-mesh) on 4 vCPUs (AMD EPYC), summing to 40 s.", "Together these used 92 vCPU-minutes."]}}